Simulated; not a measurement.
{"material": "amorphous SiO₂/largely crystalline HfO₂ with an oxide layer of 75% Sn and 25% Tc", "family": "dipole layers between amorphous silica and largely crystalline hafnia", "design": {"dopant": "Tc", "codopant": "Sn", "share": 75}, "added_cations_1e14_per_cm2": {"Sn": 5.44, "Tc": 1.81}, "method": "Learned potentials made this structure. NEP89 quenched the two films, and PET-MAD relaxed them, and then, with every mass set to 25 u, melted the middle of the stack at 5000 K, held it at 3200 K for 4.5 ps, cooled it to 1400 K in 9 ps and then to 100 K, and relaxed it. r²SCAN at 500 eV (PAW, Γ point, dipole correction) then relaxed it for up to 12 steps, towards 0.12 eV/Å. Atoms tagged 0 stayed where the potentials put them, and those tagged 2 moved as one body. The undoped stacks' and crystalline oxides' values were calculated beforehand in the DFT code, with the same PAW files. A threshold shift is the vacuum step of a blank, which is the same stack with a layer of HfO₂, less this stack's. In trials with Tc alone, no chain of bonds joined the silica to the hafnia in 8 of 11 cells. The shift of such a cell is that of two separate faces with the oxide between them, and not of a bonded gate stack.", "check_against_measurements": "This method missed its check: for six elements, differences between mean shifts were 0.32 V off, where 0.25 was allowed and predicting no change gives 0.44. That supports a large change's direction, and not its size. The other quantities are unchecked. No measured shift was compared for Sn. No measured shift was compared for Tc.", "limits": "There is no silicon channel, gate metal or fixed charge, and the layer was put at the interface by hand. The potentials have no explicit long-range electrostatics. PET-MAD's energies favour large dipoles more than r²SCAN's do, so it probably exaggerates differences between layers. The slab's free faces can set its gap. The melt's height is fixed by an assumed volume for each oxide, which the added thickness mostly repeats.", "note": "This is one small glass. Its step scatters from glass to glass by 0.6 to 1.2 V, depending on the layer, so only the mean of many is a prediction. A state's shares are as the DFT code divides it among the atoms, and another division would give other shares.", "zero_of_the_shifts": "The blank only adds HfO₂ to HfO₂, which should shift nothing, yet its vacuum step lies 0.26 ± 0.05 V from that of the stack with no layer, for an unknown cause. So the zero of these shifts is unsure by about that much, and those from the blank were mostly more negative than the measured ones.", "threshold_shift_of_all_cells_V": {"mean": 0.016, "standard_error": 0.079, "cells": 110, "mean_from_the_stack_with_no_layer": 0.303}, "left_out_of_the_mean_because": "the gap was under 0.2 eV", "r2SCAN": {"vacuum_step_hafnia_less_silica_eV": -0.453, "slab_gap_eV": 0.048, "highest_filled_state_shares": {"Si": 0.0, "O": 0.95, "Hf": 0.05, "Sn": 0.0, "Tc": 0.0}, "lowest_empty_state_shares": {"Si": 0.01, "O": 0.48, "Hf": 0.0, "Sn": 0.02, "Tc": 0.49}, "threshold_shift_V": -1.055, "largest_force_left_eV_per_angstrom": 0.693, "dopants": {"Sn": {"effective_coordination_number": 4.84, "oxygen_bond_angstrom": 2.016, "share_of_its_oxygens_on_Si": 0.48, "share_of_its_oxygens_on_Hf": 0.4}, "Tc": {"effective_coordination_number": 3.99, "oxygen_bond_angstrom": 1.739, "share_of_its_oxygens_on_Si": 0.22, "share_of_its_oxygens_on_Hf": 0.0}}, "Si_O_Si_bridges": 40, "oxygens_on_one_Si": 16, "O_O_bonds": 0}, "structure_from_the_learned_potentials": {"cell_angstrom": [10.5, 10.5, 30.0], "elements": "Si O O O O O O Si O Si O O Si O Si Si O O O O O O O Si O Si Si Si O Si O O Si O Si O O O Si Si O O O O O O Si Si O O O O O O Si Si O O O O O Si Si O O O O Si O Si O Si O Hf Hf O Hf Hf Hf O O Hf Hf O O Hf Hf O Hf O O O O O O O Hf O Hf Hf O O O Hf O O O O O O Hf O O Hf O O O Hf O O O Hf O O O Hf O Hf O O O O O O O Hf Hf O Hf Hf O O O O O O O O O O O Sn O O O Sn Sn Tc O Sn O O Tc O Sn O O O Sn O O", "tags": "000101010101000101100110101010011100000101101001111000110010110010111110122221212221221211212122211112212211221111111222222112211121212112212111111111111111111111111111111", "positions_angstrom": [[4.192, 7.309, 6.2], [10.113, 2.678, 6.876], [5.676, 0.878, 5.078], [5.101, 3.942, 11.373], [7.445, 2.252, 6.583], [3.028, 4.21, 13.053], [2.158, 2.069, 6.354], [5.421, 9.493, 11.447], [2.629, 6.923, 5.972], [0.982, 1.928, 16.156], [1.363, 6.406, 8.3], [2.284, 7.957, 10.347], [7.486, 5.762, 8.534], [6.693, 7.176, 8.421], [5.198, 10.013, 5.897], [9.498, 2.249, 10.034], [8.448, 8.192, 6.333], [7.22, 5.085, 9.981], [8.093, 7.721, 10.867], [10.499, 6.681, 5.932], [5.989, 3.708, 5.21], [2.866, 2.66, 10.82], [10.328, 8.195, 9.52], [3.377, 1.341, 7.15], [0.748, 8.922, 12.218], [1.363, 6.176, 6.672], [7.764, 2.7, 20.291], [5.959, 2.256, 5.96], [3.806, 9.846, 11.74], [1.162, 3.162, 7.036], [6.44, 9.789, 6.918], [9.648, 3.873, 9.976], [1.027, 7.123, 9.706], [9.079, 10.05, 11.083], [8.837, 1.728, 7.18], [5.156, 6.067, 5.84], [8.263, 9.516, 8.736], [6.666, 4.734, 7.58], [5.213, 7.354, 9.038], [10.071, 4.809, 11.242], [4.788, 8.552, 5.293], [6.445, 0.244, 11.174], [4.797, 6.041, 9.885], [4.737, 2.256, 7.06], [8.543, 1.992, 11.325], [1.644, 3.34, 8.591], [6.424, 5.077, 5.986], [7.964, 0.544, 11.733], [5.92, 8.88, 12.864], [4.977, 0.206, 15.038], [0.261, 3.803, 12.284], [8.926, 6.031, 7.85], [8.643, 1.626, 8.788], [3.774, 10.405, 6.566], [3.804, 3.208, 12.036], [7.863, 6.785, 12.202], [4.245, 7.67, 7.797], [7.83, 5.786, 5.485], [5.324, 8.576, 10.122], [1.404, 4.589, 6.349], [8.898, 5.548, 12.063], [8.942, 8.835, 10.033], [8.938, 6.659, 6.34], [8.978, 0.225, 6.568], [2.466, 1.14, 15.928], [2.813, 1.052, 8.647], [0.601, 5.958, 10.74], [1.979, 2.116, 9.607], [0.502, 1.577, 10.073], [5.842, 5.262, 10.876], [6.347, 6.182, 12.112], [8.029, 9.513, 7.126], [3.01, 7.076, 12.786], [9.545, 1.438, 24.496], [4.297, 9.271, 23.395], [0.798, 7.832, 24.919], [6.046, 1.436, 24.496], [9.555, 0.432, 20.717], [9.545, 6.687, 24.495], [4.365, 9.584, 21.258], [2.547, 8.155, 23.102], [7.795, 9.274, 23.398], [2.546, 6.684, 24.492], [4.278, 4.291, 21.298], [0.793, 5.392, 24.861], [0.796, 4.021, 23.393], [9.659, 5.806, 20.732], [7.791, 5.394, 24.868], [2.696, 0.587, 20.855], [0.591, 9.548, 21.167], [7.797, 2.586, 24.922], [4.393, 1.966, 12.875], [6.046, 2.907, 23.107], [2.562, 7.066, 19.183], [7.797, 7.836, 24.922], [4.295, 7.833, 24.921], [7.794, 4.024, 23.396], [3.385, 1.376, 18.883], [7.736, 8.313, 19.627], [6.026, 0.45, 20.859], [7.853, 9.498, 21.267], [2.546, 2.904, 23.101], [4.294, 2.583, 24.92], [4.396, 8.328, 19.448], [7.791, 0.145, 24.871], [9.534, 0.185, 22.911], [7.652, 9.904, 16.052], [6.926, 3.224, 14.056], [0.798, 2.583, 24.92], [2.541, 0.18, 22.91], [2.566, 5.643, 20.739], [9.601, 7.479, 19.452], [4.29, 6.816, 20.969], [4.373, 3.112, 19.611], [4.358, 1.682, 21.176], [7.895, 2.653, 16.567], [0.909, 1.53, 20.55], [0.796, 9.271, 23.394], [9.545, 8.159, 23.107], [6.041, 0.184, 22.91], [0.793, 0.142, 24.863], [4.296, 4.022, 23.393], [2.542, 5.43, 22.909], [5.55, 4.584, 19.112], [5.957, 4.581, 16.222], [6.046, 6.684, 24.495], [6.04, 5.433, 22.909], [5.969, 5.709, 20.662], [7.825, 1.488, 21.409], [0.905, 6.816, 21.088], [4.296, 0.142, 24.866], [2.574, 9.596, 19.574], [6.047, 8.157, 23.107], [6.373, 2.18, 19.596], [9.534, 5.434, 22.91], [9.449, 9.635, 16.843], [2.73, 10.394, 17.63], [9.546, 2.908, 23.107], [2.546, 1.435, 24.493], [0.962, 8.251, 19.54], [4.296, 5.391, 24.865], [6.088, 9.684, 19.353], [7.743, 4.143, 21.051], [0.752, 4.266, 21.284], [2.525, 4.044, 19.359], [8.089, 0.344, 13.336], [0.965, 3.362, 15.459], [2.46, 9.451, 13.935], [8.656, 5.099, 15.32], [9.173, 2.298, 19.588], [0.933, 9.386, 17.672], [3.387, 0.772, 14.037], [0.688, 6.18, 14.382], [9.039, 9.979, 18.951], [1.53, 1.328, 13.327], [0.464, 10.252, 13.849], [6.657, 9.952, 14.411], [7.34, 3.89, 15.552], [7.775, 6.715, 20.962], [1.246, 4.392, 13.839], [8.155, 7.491, 13.629], [10.146, 8.88, 14.942], [2.51, 8.521, 12.18], [10.038, 4.841, 19.057], [0.604, 3.22, 19.389], [4.035, 9.018, 17.567], [10.391, 0.801, 15.636], [0.853, 2.025, 17.755], [9.478, 6.928, 15.048], [6.085, 7.198, 19.167], [9.089, 7.682, 16.84]]}, "structure_after_r2SCAN": {"cell_angstrom": [10.5, 10.5, 30.0], "elements": "Si O O O O O O Si O Si O O Si O Si Si O O O O O O O Si O Si Si Si O Si O O Si O Si O O O Si Si O O O O O O Si Si O O O O O O Si Si O O O O O Si Si O O O O Si O Si O Si O Hf Hf O Hf Hf Hf O O Hf Hf O O Hf Hf O Hf O O O O O O O Hf O Hf Hf O O O Hf O O O O O O Hf O O Hf O O O Hf O O O Hf O O O Hf O Hf O O O O O O O Hf Hf O Hf Hf O O O O O O O O O O O Sn O O O Sn Sn Tc O Sn O O Tc O Sn O O O Sn O O", "tags": "000101010101000101100110101010011100000101101001111000110010110010111110122221212221221211212122211112212211221111111222222112211121212112212111111111111111111111111111111", "positions_angstrom": [[4.192, 7.309, 6.2], [10.113, 2.678, 6.876], [5.676, 0.878, 5.078], [5.149, 3.834, 11.294], [7.445, 2.252, 6.583], [3.15, 4.106, 13.028], [2.158, 2.069, 6.354], [5.546, 9.351, 11.454], [2.629, 6.923, 5.972], [1.327, 1.476, 15.889], [1.363, 6.406, 8.3], [2.336, 7.92, 10.339], [7.486, 5.762, 8.534], [6.693, 7.176, 8.421], [5.198, 10.013, 5.897], [9.499, 2.243, 10.044], [8.448, 8.192, 6.333], [7.253, 5.071, 9.974], [8.1, 7.741, 10.896], [10.499, 6.681, 5.932], [5.989, 3.708, 5.21], [2.862, 2.62, 10.81], [10.346, 8.118, 9.497], [3.377, 1.341, 7.15], [0.704, 8.356, 12.276], [1.363, 6.176, 6.672], [8.258, 1.959, 19.932], [5.959, 2.256, 5.96], [3.943, 9.584, 11.891], [1.162, 3.162, 7.036], [6.44, 9.789, 6.918], [9.628, 3.867, 10.064], [1.062, 7.078, 9.713], [9.266, 10.02, 10.979], [8.837, 1.728, 7.18], [5.156, 6.067, 5.84], [8.263, 9.516, 8.736], [6.666, 4.734, 7.58], [5.213, 7.354, 9.038], [10.107, 4.812, 11.308], [4.788, 8.552, 5.293], [6.575, 0.136, 11.343], [4.835, 6.054, 9.931], [4.737, 2.256, 7.06], [8.606, 1.907, 11.368], [1.644, 3.34, 8.591], [6.424, 5.077, 5.986], [8.135, 0.424, 11.739], [6.212, 8.54, 12.681], [5.183, -0.247, 14.662], [0.273, 3.792, 12.357], [8.926, 6.031, 7.85], [8.643, 1.626, 8.788], [3.774, 10.405, 6.566], [3.871, 3.095, 11.991], [7.824, 6.801, 12.233], [4.245, 7.67, 7.797], [7.83, 5.786, 5.485], [5.367, 8.618, 10.049], [1.404, 4.589, 6.349], [8.986, 5.654, 12.122], [8.975, 8.782, 9.986], [8.938, 6.659, 6.34], [8.978, 0.225, 6.568], [2.743, 0.665, 15.566], [2.813, 1.052, 8.647], [0.673, 5.898, 10.741], [1.973, 2.105, 9.595], [0.497, 1.575, 10.049], [5.872, 5.187, 10.863], [6.399, 6.014, 12.148], [8.029, 9.513, 7.126], [2.975, 6.661, 12.594], [10.074, 0.677, 24.073], [4.826, 8.511, 22.972], [1.328, 7.072, 24.497], [6.575, 0.676, 24.074], [10.094, -0.242, 20.414], [10.074, 5.927, 24.072], [4.879, 8.822, 20.8], [3.076, 7.394, 22.68], [8.324, 8.514, 22.975], [3.076, 5.923, 24.069], [4.827, 3.549, 20.86], [1.322, 4.631, 24.439], [1.325, 3.26, 22.971], [10.197, 5.139, 20.343], [8.32, 4.633, 24.446], [3.223, -0.185, 20.442], [1.173, 8.84, 20.759], [8.326, 1.826, 24.499], [4.402, 1.809, 12.791], [6.576, 2.146, 22.684], [3.09, 6.34, 18.732], [8.326, 7.075, 24.5], [4.825, 7.072, 24.498], [8.324, 3.263, 22.974], [3.89, 0.669, 18.382], [8.26, 7.559, 19.086], [6.573, -0.347, 20.434], [8.344, 8.738, 20.826], [3.075, 2.144, 22.678], [4.823, 1.822, 24.498], [4.926, 7.586, 18.951], [8.32, -0.616, 24.448], [10.063, -0.576, 22.488], [7.974, 9.752, 15.934], [7.264, 2.718, 13.816], [1.328, 1.822, 24.497], [3.071, -0.581, 22.487], [3.127, 4.926, 20.319], [10.174, 6.804, 19.05], [4.836, 6.086, 20.502], [4.898, 2.35, 19.182], [4.872, 0.912, 20.723], [7.779, 2.475, 16.484], [1.457, 0.824, 20.203], [1.326, 8.51, 22.971], [10.074, 7.398, 22.684], [6.57, -0.577, 22.488], [1.322, -0.619, 24.441], [4.825, 3.261, 22.971], [3.072, 4.669, 22.486], [6.092, 3.812, 18.659], [5.89, 4.27, 15.598], [6.576, 5.924, 24.073], [6.569, 4.672, 22.486], [6.503, 4.955, 20.211], [8.325, 0.757, 21.056], [1.476, 6.118, 20.672], [4.826, -0.619, 24.443], [3.103, 8.89, 19.067], [6.576, 7.397, 22.684], [6.904, 1.4, 19.202], [10.063, 4.673, 22.487], [9.83, 9.391, 16.702], [3.21, 9.712, 17.162], [10.075, 2.148, 22.684], [3.075, 0.674, 24.071], [1.514, 7.539, 19.148], [4.825, 4.63, 24.442], [6.606, 8.927, 18.877], [8.215, 3.404, 20.668], [1.279, 3.575, 20.888], [3.047, 3.315, 18.964], [8.526, -0.055, 13.279], [1.304, 2.934, 15.26], [2.573, 8.965, 13.851], [8.692, 4.822, 15.148], [9.7, 1.603, 19.276], [1.315, 8.831, 17.265], [3.526, 0.364, 13.71], [0.802, 5.943, 14.569], [9.49, 9.416, 18.677], [1.6, 0.689, 12.918], [0.164, 10.019, 13.564], [6.952, 9.407, 14.363], [7.383, 3.569, 15.274], [8.296, 5.986, 20.454], [1.41, 4.25, 13.861], [8.092, 7.414, 13.756], [10.316, 8.528, 14.79], [2.486, 8.196, 12.242], [10.537, 4.148, 18.687], [1.113, 2.542, 19.1], [4.514, 8.329, 17.059], [10.586, 0.51, 15.375], [1.225, 1.38, 17.469], [9.523, 6.65, 15.048], [6.593, 6.433, 18.669], [9.074, 7.464, 16.802]]}, "run_times": ["melt and quench of 2 cells with the learned potential PET-MAD, 64 runs (171 atoms): 4,347 to 7,940 s each on 4 vCPUs (AMD EPYC).", "r²SCAN relaxation, 126 runs (171 atoms): 133 to 1,594 s each on 16 vCPUs (AMD EPYC, Intel Xeon).", "HSE06 single point, 4 runs (171 atoms): 742 to 1,314 s each on 16 vCPUs (AMD EPYC)."]}